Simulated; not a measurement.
{"formula": "NaI", "space_group": "Fm-3m", "property": "the electronic and static permittivities, Born charges and optical vibrations at Γ", "method": {"name": "a repeat of the dielectric response, starting from the crystal as relaxed in r²SCAN+rVV10", "program": "VASP 6.6.1", "run_in": "r²SCAN+rVV10", "the_first_calculation_was_run_in": "r²SCAN+rVV10", "as_run": ["VASP calculated the response to a field from finite fields, and the vibrations at Γ from displacements in r²SCAN+rVV10, for the crystal as our DFT code relaxed it."], "by_quantity": ["birefringence: r²SCAN+rVV10, of the electrons alone, at long wavelengths; in size", "refractive index: r²SCAN+rVV10, of the electrons alone, at long wavelengths"], "the_first_calculation_in_general": "Perturbation theory gives the electronic permittivity and, except in most magnets, the Born charges. Where it can't take the ground state's functional, another stands in. Harmonic vibrations give the ions' part. Against measurements, r²SCAN's electronic permittivity was typically 5% off (HSE06's 2%), at worst 31% high or 66% low, and the top frequency 3%. Across 120 crystals, r²SCAN's static permittivity was typically 4% off below 20, and 21% above. Our DFT code gives the electrons' response and force constants. A repeat uses VASP. Our own scripts take slopes where runs give only forces or Berry phases, impose symmetry and sum rules, find the modes, and apply Gonze and Lee's formulas.", "caveats": ["VASP's response to a field is on a fixed k-mesh, and unlike our DFT code's has no test of its own error."]}, "notes": ["VASP calculated the response to a field from finite fields, and the vibrations at Γ from displacements in r²SCAN+rVV10, for the crystal as our DFT code relaxed it.", "VASP's response to a field is on a fixed k-mesh, and unlike our DFT code's has no test of its own error. We set its finite fields up to 2.5 times as strong as those from which VASP warns of tunnelling."], "values": {"electronic_permittivity": 3.2, "static_permittivity": 6.4, "refractive_index": 1.789, "birefringence": 0, "lowest_optical_vibration_at_Γ_in_cm⁻¹": 127, "highest_vibration_at_Γ_without_the_longitudinal_shift_in_cm⁻¹": 127, "highest_vibration_at_Γ_with_the_longitudinal_shift_in_cm⁻¹": 179}, "structure": {"cell": {"a": 6.397}, "sites": [["Na", "4a", 0, 0, 0], ["I", "4b", 0.5, 0.5, 0.5]], "relaxed_in": "r²SCAN+rVV10", "starting_structure": "a measured one from the Crystallography Open Database"}, "notes_on_the_results": {"notes": ["Electronic permittivity ε∞, with the ions held: 3.20. Well below the gap and above the vibrations, the mean gives a refractive index of 1.789.", "Born charges in e, as means over directions: Na +1.15, I −1.15.", "Static permittivity, with the ions free and the cell held: 6.36. The ions' part comes from the vibration at 127 cm⁻¹, whose kinetic energy is 85% Na and 15% I.", "Optical vibrations at Γ, without the longitudinal shift, in cm⁻¹: 127* (×3). Those marked * are infrared-active. With the field that a long polar wave brings, the highest frequency in any direction is 179 cm⁻¹."]}, "run_times": {"this_calculation": ["VASP, r²SCAN+rVV10 finite-field permittivity and Born charges with their ground state (2 atoms, 4×4×4 k-mesh): 5.7 min on 16 vCPUs (AMD EPYC).", "VASP, r²SCAN+rVV10 forces in one displaced cell for Γ phonons, 4 runs (2 atoms, 5×5×5 k-mesh): 40 to 72 s each on 16 vCPUs (AMD EPYC), summing to 3.5 min.", "Together these used 2.5 vCPU-hours."]}}